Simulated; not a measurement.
{"formula": "Cd3GeBr8", "space_group": "R-3m", "property": "spin–orbit splittings at the band edges", "method": {"name": "r²SCAN with spin–orbit coupling", "program": "dft", "known_error": "In our tests on 11 semiconductors with no atom heavier than tellurium, r²SCAN's split-off energies were typically 5% under the measured ones (in Carrier and Wei, arXiv:cond-mat/0403409), while its gaps are usually too narrow, and its spin splittings have had only one test against measurement (Sakano et al., arXiv:1205.3005)."}, "notes": ["The bands, and so the gap, were made self-consistent with spin–orbit coupling, with no atom moved.", "The crystal has an inversion, which with time reversal keeps every level twofold, so no band's spins are split.", "Coordinates of k are in the reciprocal axes of the conventional cell.", "The remaining notes are on the crystal's structure and ground state.", "The gap of a halide in r²SCAN+rVV10 is typically 25 to 35% too narrow, by our tests."], "values": {"r²SCAN_gap_without_the_coupling_eV": 2.66, "r²SCAN_gap_with_the_coupling_eV": 2.64, "valence_top_at": "near k = (0.25, 0.5, 0.5)", "conduction_bottom_at": "Γ", "valence_spin_splitting_meV": 0, "valence_spin_splitting_coefficient_α_eV_Å": 0, "conduction_spin_splitting_meV": 0, "conduction_spin_splitting_coefficient_α_eV_Å": 0}, "structure": {"cell": {"a": 7.976, "c": 18.921}, "sites": [["Cd", "9d", 0.5, 0, 0.5], ["Ge", "3b", 0, 0, 0.5], ["Br", "6c", 0, 0, 0.2492], ["Br", "18h", 0.1651, 0.8349, 0.0831]], "relaxed_in": "r²SCAN+rVV10", "starting_structure": "a calculated one from the Alexandria database"}, "ground_state": {"method": "r²SCAN+rVV10", "program": "dft", "energy_above_hull_meV_per_atom": 8, "magnetic_order": "none"}, "notes_on_the_results": {"notes": ["Without the coupling, neither edge is a threefold level that lies clear of the other bands, so no split-off energy is given.", "The remaining notes are on the crystal's structure and ground state.", "The crystal's relaxation began in space group C2/m with 12 atoms in the primitive cell, and ended within 0.03 Å of the higher symmetry of space group R-3m."]}, "run_times": {"this_property": ["r²SCAN single point, 2 runs (12 atoms): 6 s (3×3×3 k-mesh) and 16 s (5×5×5 k-mesh) on 4 vCPUs (Intel Xeon).", "r²SCAN single point with band energies, 2 runs (12 atoms, 3×3×3 k-mesh): 7 s (bands at 81 k-points) and 10 s (bands at 62 k-points) on 16 vCPUs (Intel Xeon).", "r²SCAN single point with band energies (12 atoms, 3×3×3 k-mesh, bands at 17 k-points): 8 s on 4 vCPUs (Intel Xeon).", "r²SCAN+SOC single point with band energies (12 atoms, 3×3×3 k-mesh, with a search for the band edges over many further k-points): 6 s on 16 vCPUs (AMD EPYC).", "Together these used 8.1 vCPU-minutes."]}}